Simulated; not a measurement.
{"series": "MoO2Cl2* → MoOCl2* + O*, on the clean faces of conductors", "what_changes": "the face", "about": "These values are gathered from the members' own records, and the series may have further members that aren't given here. A pair of members is compared in the methods that have both. The methods disagree on it if two put it in opposite orders, each by more than any stated margin, and it's otherwise too close to tell if one is within that margin. Signs are counted likewise. A percentage is null where the mean size is within the margin. Agreement between methods doesn't show that they're right.", "quantities": [{"quantity": "the reaction's energy, in eV", "methods_and_checks": ["Plane-wave PAW DFT. rev-vdW-DF2 made the structures and vibrations, from starts that learned potentials proposed, and r²SCAN+rVV10, optB88-vdW and RPBE are single points on those structures. optB88-vdW is close kin to rev-vdW-DF2, so their agreement shows little, and RPBE has no dispersion, so it binds large fragments too weakly. A star marks what is adsorbed. Each fragment is alone in its cell on a clean face, where a film that grows is crowded and rough. Energies are electronic, with no zero-point energy unless they say so. Against 9 binding energies of H, O and small molecules on Ru, Rh and Ir, derived from measurements, the mean absolute error was 0.33 eV (29% of the mean size) in rev-vdW-DF2, 0.49 (43%) in r²SCAN+rVV10, 0.33 (29%) in optB88-vdW and 0.29 (25%) in RPBE. In rev-vdW-DF2, all of them were too strong. RPBE's error is mostly that of NH₃ and two alkanes, which it binds too weakly or not at all. In rev-vdW-DF2, 7 differences between them of over 0.2 eV (0.61 on average) were 25% off, and 100% had the right sign. So rev-vdW-DF2 missed our pass mark (0.2 eV and 25%, with differences under 50% off and 85% right in sign). Trends between faces are barely tested. No measured case had a halogen, a precursor or a large ligand, or was on Mo or a compound. In all 26 whole reactions that were checked against tabulated enthalpies (of metal halides, carbonyls and RuO₄), all four methods put the way from the gaseous precursor to the film too far uphill, by a mean 1.6 to 1.9 eV a molecule (47% to 57% of the mean size). Their spread doesn't show this error, and how it's shared among the steps is unknown."], "members": [{"member": "Mo(110)", "rev-vdW-DF2": -0.33, "r²SCAN+rVV10": -0.31, "optB88-vdW": -0.39, "RPBE": -0.53}, {"member": "Mo(111)", "rev-vdW-DF2": -0.16, "r²SCAN+rVV10": -0.16, "optB88-vdW": -0.18, "RPBE": -0.22}, {"member": "Mo(321)", "rev-vdW-DF2": -0.39, "r²SCAN+rVV10": -0.43, "optB88-vdW": -0.35, "RPBE": -0.39}, {"member": "Mo₃Si(110)", "rev-vdW-DF2": 0.03, "r²SCAN+rVV10": 0.09, "optB88-vdW": 0.02, "RPBE": -0.2}, {"member": "Mo₅Si₃(110)", "rev-vdW-DF2": -1.0, "r²SCAN+rVV10": -1.06, "optB88-vdW": -1.01, "RPBE": -1.0}, {"member": "hexagonal MoSi₂(10-11)", "rev-vdW-DF2": -0.46, "r²SCAN+rVV10": -0.38, "optB88-vdW": -0.51, "RPBE": -0.49}, {"member": "tetragonal MoSi₂(110)", "rev-vdW-DF2": -0.3, "r²SCAN+rVV10": -0.39, "optB88-vdW": -0.31, "RPBE": -0.09}, {"member": "tetragonal MoSi₂(112)", "rev-vdW-DF2": -0.43, "r²SCAN+rVV10": -0.68, "optB88-vdW": -0.37, "RPBE": -0.33}, {"member": "β-Mo₂N(001)", "rev-vdW-DF2": 1.11, "r²SCAN+rVV10": 1.22, "optB88-vdW": 1.08, "RPBE": 1.2}], "agreement": {"margin": 0.05, "all methods but RPBE": {"on_each_member's_sign": {"agree": 8, "disagree": 0, "too_close_to_tell": 1}, "on_each_pair's_order": {"agree": 28, "disagree": 2, "too_close_to_tell": 6}}, "all methods": {"on_each_member's_sign": {"agree": 8, "disagree": 1}, "on_each_pair's_order": {"agree": 24, "disagree": 7, "too_close_to_tell": 5}}, "r²SCAN+rVV10 against rev-vdW-DF2": {"on_each_member's_sign": {"agree": 8, "disagree": 0, "too_close_to_tell": 1}, "on_each_pair's_order": {"agree": 30, "disagree": 0, "too_close_to_tell": 6}, "mean_difference": -0.0189, "mean_absolute_difference_as_percent_of_the_mean_size": 16.9, "mean_absolute_difference_in_changes_between_members_as_percent_of_their_mean_size": 21.3}, "optB88-vdW against rev-vdW-DF2": {"on_each_member's_sign": {"agree": 8, "disagree": 0, "too_close_to_tell": 1}, "on_each_pair's_order": {"agree": 30, "disagree": 0, "too_close_to_tell": 6}, "mean_difference": -0.01, "mean_absolute_difference_as_percent_of_the_mean_size": 6.9, "mean_absolute_difference_in_changes_between_members_as_percent_of_their_mean_size": 7.6}, "RPBE against rev-vdW-DF2": {"on_each_member's_sign": {"agree": 8, "disagree": 0, "too_close_to_tell": 1}, "on_each_pair's_order": {"agree": 27, "disagree": 4, "too_close_to_tell": 5}, "mean_difference": -0.0133, "mean_absolute_difference_as_percent_of_the_mean_size": 21.9, "mean_absolute_difference_in_changes_between_members_as_percent_of_their_mean_size": 28.4}}}, {"quantity": "the barrier, as the rise from the reactants to the highest of them, the top and the products, in eV", "methods_and_checks": ["Plane-wave PAW DFT. rev-vdW-DF2 made the structures and vibrations, from starts that learned potentials proposed, and r²SCAN+rVV10, optB88-vdW and RPBE are single points on those structures. optB88-vdW is close kin to rev-vdW-DF2, so their agreement shows little, and RPBE has no dispersion, so it binds large fragments too weakly. A star marks what is adsorbed. Each fragment is alone in its cell on a clean face, where a film that grows is crowded and rough. Energies are electronic, with no zero-point energy unless they say so. Against 15 barriers of small molecules on Ru, Rh, Ir and NiAl, derived from measurements (three are those of functionals that match molecular beams, one of them RPBE), the mean absolute error was 0.41 eV (46% of the mean size) in rev-vdW-DF2, 0.50 (55%) in r²SCAN+rVV10, 0.35 (39%) in optB88-vdW and 0.16 (18%) in RPBE. On average rev-vdW-DF2 put the 7 from the gas 0.56 eV (77%) too low, the 5 splittings on the surface 0.29 eV (31%) too low and the 3 recombinations 0.28 eV (22%) too high. In rev-vdW-DF2, 29 differences between them of over 0.2 eV (0.87 on average) were 58% off, and 86% had the right sign. So rev-vdW-DF2 missed our pass mark (0.2 eV and 25%, with differences under 50% off and 85% right in sign). RPBE met it. Trends between faces are barely tested. No measured case had a halogen, a precursor or a large ligand, or was on Mo or a silicide. In all 26 whole reactions that were checked against tabulated enthalpies (of metal halides, carbonyls and RuO₄), all four methods put the way from the gaseous precursor to the film too far uphill, by a mean 1.6 to 1.9 eV a molecule (47% to 57% of the mean size). Their spread doesn't show this error, and how it's shared among the steps is unknown."], "members": [{"member": "Mo(110)", "note": "Further bonds part past its top. On a rigid slab the saddle has no imaginary mode, so its lowest one is left out of the rates. On PET-MAD the molecule broke as it landed in 51 of 64 tries, so it probably also has a faster way to split than this one.", "rev-vdW-DF2": 0.29, "r²SCAN+rVV10": 0.36, "optB88-vdW": 0.23, "RPBE": 0.07}, {"member": "Mo(111)", "note": "On PET-MAD the molecule broke as it landed in 100 of 112 tries, so it probably also has a faster way to split than this one.", "rev-vdW-DF2": 0.56, "r²SCAN+rVV10": 0.64, "optB88-vdW": 0.5, "RPBE": 0.38}, {"member": "Mo(321)", "note": "On PET-MAD the molecule broke as it landed in 71 of 112 tries, so it probably also has a faster way to split than this one.", "rev-vdW-DF2": 0.28, "r²SCAN+rVV10": 0.25, "optB88-vdW": 0.29, "RPBE": 0.3}, {"member": "Mo₃Si(110)", "note": "On PET-MAD the molecule broke as it landed in 12 of 112 tries, so it probably also has a faster way to split than this one.", "rev-vdW-DF2": 0.72, "r²SCAN+rVV10": 0.72, "optB88-vdW": 0.7, "RPBE": 0.55}, {"member": "Mo₅Si₃(110)", "note": "On a rigid slab the saddle has no imaginary mode, so its lowest one is left out of the rates. On PET-MAD the molecule broke as it landed in 66 of 112 tries, so it probably also has a faster way to split than this one.", "rev-vdW-DF2": 0.25, "r²SCAN+rVV10": 0.26, "optB88-vdW": 0.18, "RPBE": 0.02}, {"member": "hexagonal MoSi₂(10-11)", "rev-vdW-DF2": 1.09, "r²SCAN+rVV10": 1.28, "optB88-vdW": 0.97, "RPBE": 1.02}, {"member": "tetragonal MoSi₂(110)", "note": "On PET-MAD the molecule broke as it landed in 30 of 112 tries, so it probably also has a faster way to split than this one.", "rev-vdW-DF2": 0.36, "r²SCAN+rVV10": 0.31, "optB88-vdW": 0.41, "RPBE": 0.4}, {"member": "tetragonal MoSi₂(112)", "rev-vdW-DF2": 0.39, "r²SCAN+rVV10": 0.17, "optB88-vdW": 0.47, "RPBE": 0.52}, {"member": "β-Mo₂N(001)", "note": "On PET-MAD the molecule broke as it landed in 72 of 112 tries, so it probably also has a faster way to split than this one.", "rev-vdW-DF2": 1.68, "r²SCAN+rVV10": 1.71, "optB88-vdW": 1.66, "RPBE": 1.66}], "agreement": {"margin": 0.05, "all methods but RPBE": {"on_each_member's_sign": {"agree": 9, "disagree": 0}, "on_each_pair's_order": {"agree": 26, "disagree": 5, "too_close_to_tell": 5}}, "all methods": {"on_each_member's_sign": {"agree": 8, "disagree": 0, "too_close_to_tell": 1}, "on_each_pair's_order": {"agree": 24, "disagree": 6, "too_close_to_tell": 6}}, "r²SCAN+rVV10 against rev-vdW-DF2": {"on_each_member's_sign": {"agree": 9, "disagree": 0}, "on_each_pair's_order": {"agree": 27, "disagree": 3, "too_close_to_tell": 6}, "mean_difference": 0.00889, "mean_absolute_difference_as_percent_of_the_mean_size": 12.1, "mean_absolute_difference_in_changes_between_members_as_percent_of_their_mean_size": 24.5}, "optB88-vdW against rev-vdW-DF2": {"on_each_member's_sign": {"agree": 9, "disagree": 0}, "on_each_pair's_order": {"agree": 31, "disagree": 0, "too_close_to_tell": 5}, "mean_difference": -0.0233, "mean_absolute_difference_as_percent_of_the_mean_size": 8.7, "mean_absolute_difference_in_changes_between_members_as_percent_of_their_mean_size": 14.5}, "RPBE against rev-vdW-DF2": {"on_each_member's_sign": {"agree": 8, "disagree": 0, "too_close_to_tell": 1}, "on_each_pair's_order": {"agree": 29, "disagree": 1, "too_close_to_tell": 6}, "mean_difference": -0.0778, "mean_absolute_difference_as_percent_of_the_mean_size": 19.2, "mean_absolute_difference_in_changes_between_members_as_percent_of_their_mean_size": 30.1}}}]}